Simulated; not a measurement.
{"formula": "ZrSe2Cl12", "space_group": "Fdd2", "property": "refractive index and optical absorption", "method": {"name": "r²SCAN+rVV10 by independent particles, moved to HSE06's gap, without excitons, local fields, phonons or spin–orbit coupling", "program": "dft", "known_error": "In our tests on three crystals of molecules or rare-gas atoms the refractive index was 6 to 9% too high, partly because their relaxed cells are denser than the measured ones."}, "notes": ["The onsets rest on HSE06's gap, which is too narrow in such crystals, and leave out excitons, which lower a real edge and so take back much of that error, or reverse it. In our two tests, that gap lay 0.3 and 0.4 eV above the measured edge of absorption.", "The remaining notes are on the crystal's structure and ground state.", "In a crystal of molecules, the gap in r²SCAN+rVV10 was typically 35 to 45% narrower than by G₀W₀ in our tests."], "caution": "Some of these results are doubtful; see the notes after them.", "structure": {"cell": {"a": 11.595, "b": 12.659, "c": 21.571}, "sites": [["Zr", "8a", 0, 0, 0], ["Se", "16b", 0.0089, 0.2197, 0.5821], ["Cl", "16b", 0.1139, 0.1641, 0.5046], ["Cl", "16b", 0.118, 0.1593, 0.6569], ["Cl", "16b", 0.1187, 0.4065, 0.0801], ["Cl", "16b", 0.1215, 0.1609, 0.9998], ["Cl", "16b", 0.1208, 0.4175, 0.5819], ["Cl", "16b", 0.123, 0.1695, 0.1714]], "relaxed_in": "r²SCAN+rVV10", "starting_structure": "a measured one from the Crystallography Open Database"}, "values": {"refractive_index_at_long_wavelengths": 2.09, "electronic_permittivity": 4.36, "refractive_index_at_589_nm": 2.19, "refractive_index_at_589_nm_by_polarisation": {"along a": 2.17, "along b": 2.17, "along c": 2.21}, "birefringence_at_long_wavelengths": 0.035, "birefringence_at_589_nm": 0.039, "abbe_number": 15, "onset_of_direct_absorption_at_1_per_μm_eV": 4.12, "onset_above_band_gap_eV": 0.04, "onset_of_direct_absorption_at_10_per_μm_eV": 4.18, "direct_absorption_at_589_nm_per_μm": 0, "efficiency_of_an_ideal_solar_cell_0.5_μm_thick_by_direct_absorption_percent": 0.0}, "ground_state": {"method": "r²SCAN+rVV10", "program": "dft", "energy_above_hull_meV_per_atom": 0, "magnetic_order": "none"}, "notes_on_the_results": {"notes": ["Every transition is moved up by 0.85 eV, which makes the least direct gap 4.12 eV, as in HSE06. The band gap in HSE06 is 4.08 eV, and without phonons nothing is absorbed between the two.", "The transition across r²SCAN+rVV10's least direct gap, at Γ, is weak: its Kane energy 2|p|²/m is 0.11 eV, as a mean over polarisations (0.31 along a, 0.01 along b and 0.00 along c). That is summed over the 2 transitions within about 0.03 eV of the lowest. The first transition at that point whose mean Kane energy is 1 eV or more lies 0.36 eV higher. But absorption is strong just above that gap, so the transition across the least direct gap doesn't describe the edge.", "The polarisations' onsets lie close together: their spread, from where one reaches 1 per μm to where all do, is 0.01 eV.", "Up to 11 eV, the mean ε₂, smoothed by 0.1 eV, has peaks of 7.9 at 4.6 eV, 2.0 at 7.9 eV and 4.0 at 9.4 eV.", "Spin–orbit coupling, which is left out, narrows the band gap by 0.06 eV, and may move the onsets by as much."]}, "run_times": {"this_property": ["HSE06 single point with band energies (30 atoms, 9 k-points, bands at 6 k-points): 59 s on 32 vCPUs (Intel Xeon).", "r²SCAN+rVV10 single point with independent-particle optics (30 atoms, 32 k-points, 280 bands, k·p interpolation between the k-points): 69 s on 16 vCPUs (Intel Xeon).", "r²SCAN+rVV10 single point with independent-particle optics (30 atoms, 32 k-points, 1 k-point for the optics, 72 empty bands): 71 s on 16 vCPUs (Intel Xeon).", "Together these used 69 vCPU-minutes."]}}